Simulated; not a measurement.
{"fragment": "CH3N(CH)CH3", "formula": "C3H7N", "face": "Ru(0001)", "about": "Part of a network of reactions for the thermal atomic layer deposition of Ru on itself. The slab was cut from the crystal at rev-vdW-DF2's lattice (a = 2.711, c = 4.276 Å), and is 6.4 Å thick, with its lowest 50% of atoms held. In rev-vdW-DF2's tests of this slab with Cl, CO and an adatom, a finer k-mesh than the energies' moved an energy of adsorption by up to 0.01 eV (0.5%), a wider cell (where the site was the same) by 0.01 eV (0.6%), and more held layers by 0.07 eV (3.3%), where the percentages are of those energies' mean size.", "method": "Plane-wave PAW DFT. rev-vdW-DF2 made the structures and vibrations, from starts that learned potentials proposed, and r²SCAN+rVV10, optB88-vdW and RPBE are single points on those structures. optB88-vdW is close kin to rev-vdW-DF2, so their agreement shows little, and RPBE has no dispersion, so it binds large fragments too weakly. A star marks what is adsorbed. Each fragment is alone in its cell on a clean face, where a film that grows is crowded and rough. Energies are electronic, with no zero-point energy unless they say so. The slab is Ru64, with its lowest 32 atoms held, in a cell of 1.02 nm² by 25 Å, with a dipole correction. Its k-mesh is 2×2 shifted for structures and 3×3 shifted for energies, which are extrapolated from a Gaussian smearing of 0.2 eV. Each energy had a search for lower electronic states. rev-vdW-DF2's also tested for a magnet, and the other methods have spin only where it found one. Free molecules and solids were relaxed in rev-vdW-DF2 too, in cells and meshes of their own, and each method has one cutoff for them and the slab. Atoms count as bonded within 1.22 times the sum of their covalent radii plus 0.1 Å, and hollows of different stacking aren't told apart. Wavenumbers are with the slab held still, so by the reduced mass the stretch of a bond to one of its atoms is too low, by up to about half where that atom is much the lighter.", "search": "The learned potential PET-MAD relaxed 112 starts, which were made by docking it at random sites. It then tried 64 changes to the lowest. Another learned potential relaxed 144 more starts. DFT relaxed 3 of the proposed structures.", "known_errors": ["Against 9 binding energies of H, O and small molecules on Ru, Rh and Ir, derived from measurements, the mean absolute error was 0.33 eV (29% of the mean size) in rev-vdW-DF2, 0.49 (43%) in r²SCAN+rVV10, 0.33 (29%) in optB88-vdW and 0.29 (25%) in RPBE. In rev-vdW-DF2, all of them were too strong. RPBE's error is mostly that of NH₃ and two alkanes, which it binds too weakly or not at all. In rev-vdW-DF2, 7 differences between them of over 0.2 eV (0.61 on average) were 25% off, and 100% had the right sign. So rev-vdW-DF2 missed our pass mark (0.2 eV and 25%, with differences under 50% off and 85% right in sign). Trends between faces are barely tested. No measured case had a halogen, a precursor or a large ligand, or was on Mo or a compound.", "A random 75 early fragments were searched again, about three times as hard and from another seed. In rev-vdW-DF2 that found a state over 0.1 eV lower (3% of a mean formation energy) in 6 of them, by at most 0.8 eV. The larger ones among them had had about 50 to 65 starts on PET-MAD, where later ones have 112."], "first_starts_that_became_something_else_on_PET-MAD": {"CH3N(C)CH3* + H*": 2}, "formation_energy_eV": {"reaction": "3 CH4(g) + NH3(g) → CH3N(CH)CH3* + 4 H2(g)", "rev-vdW-DF2": 1.91, "r²SCAN+rVV10": 2.13, "optB88-vdW": 1.93, "RPBE": 3.65, "range": "1.74 eV, 72% of their mean size (0.22 eV without RPBE)", "signs": "agree"}, "in_rev-vdW-DF2": {"bonded": "C to 2 Ru; N to 1 Ru", "bonds_to_the_slab_Å": {"C1–Ru(s)": [2.09, 2.09], "N3–Ru(s)": [2.18]}, "own_bonds_Å": {"C1–N3": 1.48, "N3–C4": 1.48, "N3–C8": 1.48}, "bader_charge_e": -0.32, "bader_charges_e": {"C1": -0.1, "N3": -0.94, "C4": 0.29, "C8": 0.29}, "work_function_eV": {"clean": 5.3, "with_it": 4.37}, "d_band_centre_of_the_bonded_atoms_when_clean_eV": -1.46, "largest_move_of_a_slab_atom_Å": 0.09, "wavenumbers_cm-1": "100 126 169 221 250 273 290 365 473 505 557 618 804 926 975 1066 1108 1124 1177 1207 1364 1391 1396 1417 1419 1436 2854 2880 2881 2938 2941 3018 3021", "poses_and_their_eV_above_it_on_the_structures_mesh": [["C to 2 Ru; N to 1 Ru", 0.0], ["C to 3 Ru; H to 1 Ru; N to 1 Ru", 0.01]], "structure_Å": "C1 0.00 0.00 1.62; H2 0.00 -0.73 2.46; N3 0.00 1.40 2.11; C4 -1.20 1.72 2.92; H5 -1.19 1.13 3.86; H6 -2.11 1.46 2.35; H7 -1.21 2.79 3.15; C8 1.19 1.73 2.92; H9 2.10 1.47 2.36; H10 1.18 1.14 3.86; H11 1.20 2.80 3.15; Ru(s) -1.37 -0.36 0.08; Ru(s) 1.36 -0.36 0.08; Ru(s) 0.00 2.05 0.04"}, "doubts": ["Some of these results are doubtful; see the notes after them."], "notes_on_the_results": {"doubts": ["In DFT 1 of its 3 starts didn't stay whole, and the lowest of those became CH3N(C)CH3* + H*, so this minimum may be a high and short-lived one, whose energy is no guide to how strongly the face binds it."]}, "run_times": ["a search for a fragment's poses with the learned potential PET-MAD (75 atoms): 356 s on 16 vCPUs (AMD EPYC).", "relaxations with a learned potential, and not DFT (75 atoms): 20 s on one shared H100.", "rev-vdW-DF2 relaxation of a slab, 4 runs (64 to 75 atoms): 29 to 431 s each on 16 vCPUs (AMD EPYC, Intel Xeon).", "rev-vdW-DF2 single point on a slab, with a search for lower electronic states, 4 runs (64 to 75 atoms): 18 to 555 s each on 16 vCPUs (AMD EPYC, Intel Xeon).", "r²SCAN+rVV10 single point on a slab, with a search for lower electronic states, 2 runs (64 to 75 atoms): 115 to 256 s each on 16 vCPUs (AMD EPYC).", "optB88-vdW single point on a slab, with a search for lower electronic states, 2 runs (64 to 75 atoms): 35 to 124 s each on 16 vCPUs (AMD EPYC).", "RPBE single point on a slab, with a search for lower electronic states, 2 runs (64 to 75 atoms): 31 to 54 s each on 16 vCPUs (AMD EPYC, Intel Xeon).", "rev-vdW-DF2 force constants of an adsorbate by finite differences in the DFT code, 2 runs (75 atoms): 559 to 602 s each on 16 vCPUs (AMD EPYC)."]}